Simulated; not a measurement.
{"formula": "K2Li(NH2)3", "space_group": "P4_2/m", "property": "infrared spectrum", "method": {"name": "r²SCAN, from the harmonic vibrations at Γ and the Born charges", "program": "dft", "known_error": "In our tests of r²SCAN on 200 measured infrared and Raman lines of 41 crystals, half of the frequencies were within 1.6% and nine in ten within 7%, soft ones worst, but no intensity was compared with a measurement."}, "notes": ["By symmetry, the optical modes are 17Ag + 18Bg + 17Eg, seen in Raman spectra alone; 16Au + 20Eu, seen in infrared spectra alone; and 16Bu, seen in neither.", "Only a few kinds of bond are examined in naming a mode's motion, so it may also stretch others.", "The lines are at their harmonic, transverse frequencies. Stability away from Γ wasn't calculated. Intensities are areas, averaged over directions and for a mole of the formula as it's written. A relative one has the largest as 100, and is null where symmetry forbids the line. Brackets give the direction of the field that is absorbed. Only the main shares of the kinetic energy are given.", "Harmonic stretches of bonds to H lie several per cent above the real ones.", "The remaining notes are on the crystal's structure and ground state.", "The gap in r²SCAN is typically 20 to 30% too narrow, by our tests."], "values": {"infrared_active_lines": 36, "strongest_line_cm-1": 409, "its_intensity_km_per_mol": 407, "total_intensity_km_per_mol": 2609, "highest_polar_longitudinal_frequency_cm-1": 3456, "lines": [{"frequency_cm-1": 59, "symmetry": "Eu (⊥ c)", "relative_intensity": 3, "raman_active": false, "kinetic_energy": "K 79%"}, {"frequency_cm-1": 68, "symmetry": "Eg", "relative_intensity": null, "raman_active": true, "kinetic_energy": "K 58%, N 32%"}, {"frequency_cm-1": 71, "symmetry": "Au (∥ c)", "relative_intensity": 9, "raman_active": false, "kinetic_energy": "K 71%, N 24%"}, {"frequency_cm-1": 78, "symmetry": "Bu", "relative_intensity": null, "raman_active": false, "kinetic_energy": "K 85%"}, {"frequency_cm-1": 86, "symmetry": "Eg", "relative_intensity": null, "raman_active": true, "kinetic_energy": "K 75%"}, {"frequency_cm-1": 91, "symmetry": "Bg", "relative_intensity": null, "raman_active": true, "kinetic_energy": "K 87%"}, {"frequency_cm-1": 91, "symmetry": "Eu (⊥ c)", "relative_intensity": 28, "raman_active": false, "kinetic_energy": "K 51%, N 42%"}, {"frequency_cm-1": 98, "symmetry": "Bu", "relative_intensity": null, "raman_active": false, "kinetic_energy": "K 69%, N 24%"}, {"frequency_cm-1": 103, "symmetry": "Eu (⊥ c)", "relative_intensity": 1, "raman_active": false, "kinetic_energy": "K 83%"}, {"frequency_cm-1": 104, "symmetry": "Au (∥ c)", "relative_intensity": 3, "raman_active": false, "kinetic_energy": "K 91%"}, {"frequency_cm-1": 117, "symmetry": "Eg", "relative_intensity": null, "raman_active": true, "kinetic_energy": "K 76%, N 16%"}, {"frequency_cm-1": 119, "symmetry": "Bg", "relative_intensity": null, "raman_active": true, "kinetic_energy": "K 85%"}, {"frequency_cm-1": 124, "symmetry": "Ag", "relative_intensity": null, "raman_active": true, "kinetic_energy": "K 94%"}, {"frequency_cm-1": 125, "symmetry": "Bu", "relative_intensity": null, "raman_active": false, "kinetic_energy": "N 56%, K 22%", "motion": "shifts NH₂ groups"}, {"frequency_cm-1": 131, "symmetry": "Au (∥ c)", "relative_intensity": 25, "raman_active": false, "kinetic_energy": "K 58%, N 32%"}, {"frequency_cm-1": 133, "symmetry": "Eu (⊥ c)", "relative_intensity": 22, "raman_active": false, "kinetic_energy": "K 71%, N 23%"}, {"frequency_cm-1": 138, "symmetry": "Ag", "relative_intensity": null, "raman_active": true, "kinetic_energy": "N 90%", "motion": "shifts NH₂ groups"}, {"frequency_cm-1": 141, "symmetry": "Eg", "relative_intensity": null, "raman_active": true, "kinetic_energy": "N 52%, K 36%", "motion": "shifts NH₂ groups"}, {"frequency_cm-1": 145, "symmetry": "Eu (⊥ c)", "relative_intensity": 65, "raman_active": false, "kinetic_energy": "K 61%, N 35%"}, {"frequency_cm-1": 153, "symmetry": "Bg", "relative_intensity": null, "raman_active": true, "kinetic_energy": "N 85%", "motion": "shifts NH₂ groups"}, {"frequency_cm-1": 155, "symmetry": "Eu (⊥ c)", "relative_intensity": 9, "raman_active": false, "kinetic_energy": "N 41%, K 39%"}, {"frequency_cm-1": 165, "symmetry": "Eg", "relative_intensity": null, "raman_active": true, "kinetic_energy": "N 72%, K 16%", "motion": "shifts NH₂ groups"}, {"frequency_cm-1": 170, "symmetry": "Bu", "relative_intensity": null, "raman_active": false, "kinetic_energy": "N 80%", "motion": "shifts NH₂ groups"}, {"frequency_cm-1": 174, "symmetry": "Eu (⊥ c)", "relative_intensity": 10, "raman_active": false, "kinetic_energy": "N 74%, K 18%", "motion": "shifts NH₂ groups"}, {"frequency_cm-1": 174, "symmetry": "Eg", "relative_intensity": null, "raman_active": true, "kinetic_energy": "N 77%", "motion": "shifts NH₂ groups"}, {"frequency_cm-1": 175, "symmetry": "Au (∥ c)", "relative_intensity": 14, "raman_active": false, "kinetic_energy": "N 82%, H 17%", "motion": "shifts NH₂ groups"}, {"frequency_cm-1": 189, "symmetry": "Ag", "relative_intensity": null, "raman_active": true, "kinetic_energy": "N 75%", "motion": "shifts NH₂ groups"}, {"frequency_cm-1": 192, "symmetry": "Bg", "relative_intensity": null, "raman_active": true, "kinetic_energy": "N 69%", "motion": "shifts NH₂ groups"}, {"frequency_cm-1": 199, "symmetry": "Ag", "relative_intensity": null, "raman_active": true, "kinetic_energy": "N 77%, Li 16%", "motion": "shifts NH₂ groups"}, {"frequency_cm-1": 200, "symmetry": "Bu", "relative_intensity": null, "raman_active": false, "kinetic_energy": "N 89%", "motion": "shifts NH₂ groups"}, {"frequency_cm-1": 209, "symmetry": "Au (∥ c)", "relative_intensity": 32, "raman_active": false, "kinetic_energy": "N 81%", "motion": "shifts NH₂ groups"}, {"frequency_cm-1": 218, "symmetry": "Bg", "relative_intensity": null, "raman_active": true, "kinetic_energy": "N 69%, Li 24%", "motion": "shifts NH₂ groups"}, {"frequency_cm-1": 233, "symmetry": "Eu (⊥ c)", "relative_intensity": 23, "raman_active": false, "kinetic_energy": "N 76%, K 16%", "motion": "shifts NH₂ groups"}, {"frequency_cm-1": 233, "symmetry": "Eg", "relative_intensity": null, "raman_active": true, "kinetic_energy": "N 72%", "motion": "shifts NH₂ groups"}, {"frequency_cm-1": 241, "symmetry": "Au (∥ c)", "relative_intensity": 0, "raman_active": false, "kinetic_energy": "N 76%, H 22%", "motion": "shifts NH₂ groups"}, {"frequency_cm-1": 247, "symmetry": "Bu", "relative_intensity": null, "raman_active": false, "kinetic_energy": "N 76%, H 21%", "motion": "shifts NH₂ groups"}, {"frequency_cm-1": 256, "symmetry": "Ag", "relative_intensity": null, "raman_active": true, "kinetic_energy": "N 92%", "motion": "shifts NH₂ groups"}, {"frequency_cm-1": 257, "symmetry": "Bg", "relative_intensity": null, "raman_active": true, "kinetic_energy": "N 58%, H 34%", "motion": "shifts NH₂ groups"}, {"frequency_cm-1": 259, "symmetry": "Eu (⊥ c)", "relative_intensity": 11, "raman_active": false, "kinetic_energy": "H 40%, Li 40%, N 17%"}, {"frequency_cm-1": 270, "symmetry": "Bu", "relative_intensity": null, "raman_active": false, "kinetic_energy": "H 87%", "motion": "turns NH₂ groups"}, {"frequency_cm-1": 272, "symmetry": "Eg", "relative_intensity": null, "raman_active": true, "kinetic_energy": "H 77%", "motion": "turns NH₂ groups"}, {"frequency_cm-1": 277, "symmetry": "Eu (⊥ c)", "relative_intensity": 6, "raman_active": false, "kinetic_energy": "N 69%", "motion": "shifts NH₂ groups"}, {"frequency_cm-1": 282, "symmetry": "Ag", "relative_intensity": null, "raman_active": true, "kinetic_energy": "N 60%, H 23%", "motion": "shifts NH₂ groups"}, {"frequency_cm-1": 292, "symmetry": "Bg", "relative_intensity": null, "raman_active": true, "kinetic_energy": "N 86%", "motion": "shifts NH₂ groups"}, {"frequency_cm-1": 295, "symmetry": "Au (∥ c)", "relative_intensity": 45, "raman_active": false, "kinetic_energy": "H 79%", "motion": "turns NH₂ groups"}, {"frequency_cm-1": 312, "symmetry": "Ag", "relative_intensity": null, "raman_active": true, "kinetic_energy": "H 78%, N 20%", "motion": "turns NH₂ groups"}, {"frequency_cm-1": 323, "symmetry": "Bg", "relative_intensity": null, "raman_active": true, "kinetic_energy": "Li 36%, N 35%, H 26%"}, {"frequency_cm-1": 323, "symmetry": "Eu (⊥ c)", "relative_intensity": 14, "raman_active": false, "kinetic_energy": "H 55%, Li 28%"}, {"frequency_cm-1": 330, "symmetry": "Ag", "relative_intensity": null, "raman_active": true, "kinetic_energy": "Li 50%, N 26%, H 24%"}, {"frequency_cm-1": 346, "symmetry": "Eg", "relative_intensity": null, "raman_active": true, "kinetic_energy": "H 63%, Li 22%", "motion": "turns NH₂ groups"}, {"frequency_cm-1": 353, "symmetry": "Bg", "relative_intensity": null, "raman_active": true, "kinetic_energy": "H 67%, N 18%", "motion": "turns NH₂ groups"}, {"frequency_cm-1": 353, "symmetry": "Au (∥ c)", "relative_intensity": 29, "raman_active": false, "kinetic_energy": "Li 48%, H 46%"}, {"frequency_cm-1": 365, "symmetry": "Bu", "relative_intensity": null, "raman_active": false, "kinetic_energy": "H 61%, Li 33%", "motion": "turns NH₂ groups"}, {"frequency_cm-1": 376, "symmetry": "Au (∥ c)", "relative_intensity": 9, "raman_active": false, "kinetic_energy": "H 85%", "motion": "turns NH₂ groups"}, {"frequency_cm-1": 403, "symmetry": "Bu", "relative_intensity": null, "raman_active": false, "kinetic_energy": "H 96%", "motion": "turns NH₂ groups"}, {"frequency_cm-1": 409, "symmetry": "Eu (⊥ c)", "relative_intensity": 100, "raman_active": false, "kinetic_energy": "Li 45%, H 37%, N 15%"}, {"frequency_cm-1": 413, "symmetry": "Eg", "relative_intensity": null, "raman_active": true, "kinetic_energy": "H 82%", "motion": "turns NH₂ groups"}, {"frequency_cm-1": 417, "symmetry": "Ag", "relative_intensity": null, "raman_active": true, "kinetic_energy": "H 88%", "motion": "turns NH₂ groups"}, {"frequency_cm-1": 431, "symmetry": "Eg", "relative_intensity": null, "raman_active": true, "kinetic_energy": "H 71%, Li 23%", "motion": "turns NH₂ groups"}, {"frequency_cm-1": 439, "symmetry": "Eg", "relative_intensity": null, "raman_active": true, "kinetic_energy": "H 73%, Li 22%", "motion": "turns NH₂ groups"}, {"frequency_cm-1": 441, "symmetry": "Bu", "relative_intensity": null, "raman_active": false, "kinetic_energy": "H 64%, Li 18%, N 17%", "motion": "turns NH₂ groups"}, {"frequency_cm-1": 443, "symmetry": "Eu (⊥ c)", "relative_intensity": 28, "raman_active": false, "kinetic_energy": "H 78%", "motion": "turns NH₂ groups"}, {"frequency_cm-1": 445, "symmetry": "Bg", "relative_intensity": null, "raman_active": true, "kinetic_energy": "Li 74%, H 16%"}, {"frequency_cm-1": 457, "symmetry": "Ag", "relative_intensity": null, "raman_active": true, "kinetic_energy": "Li 77%"}, {"frequency_cm-1": 487, "symmetry": "Eg", "relative_intensity": null, "raman_active": true, "kinetic_energy": "H 94%", "motion": "turns NH₂ groups"}, {"frequency_cm-1": 492, "symmetry": "Bg", "relative_intensity": null, "raman_active": true, "kinetic_energy": "H 78%, Li 16%", "motion": "turns NH₂ groups"}, {"frequency_cm-1": 501, "symmetry": "Eu (⊥ c)", "relative_intensity": 10, "raman_active": false, "kinetic_energy": "H 88%", "motion": "turns NH₂ groups"}, {"frequency_cm-1": 505, "symmetry": "Au (∥ c)", "relative_intensity": 0, "raman_active": false, "kinetic_energy": "H 78%", "motion": "turns NH₂ groups"}, {"frequency_cm-1": 510, "symmetry": "Au (∥ c)", "relative_intensity": 2, "raman_active": false, "kinetic_energy": "H 98%", "motion": "turns NH₂ groups"}, {"frequency_cm-1": 529, "symmetry": "Bu", "relative_intensity": null, "raman_active": false, "kinetic_energy": "H 94%", "motion": "turns NH₂ groups"}, {"frequency_cm-1": 543, "symmetry": "Ag", "relative_intensity": null, "raman_active": true, "kinetic_energy": "H 74%, Li 17%", "motion": "turns NH₂ groups"}, {"frequency_cm-1": 573, "symmetry": "Bg", "relative_intensity": null, "raman_active": true, "kinetic_energy": "H 82%", "motion": "turns NH₂ groups"}, {"frequency_cm-1": 581, "symmetry": "Eu (⊥ c)", "relative_intensity": 22, "raman_active": false, "kinetic_energy": "H 70%, Li 23%", "motion": "turns NH₂ groups"}, {"frequency_cm-1": 588, "symmetry": "Au (∥ c)", "relative_intensity": 29, "raman_active": false, "kinetic_energy": "H 79%, Li 16%", "motion": "turns NH₂ groups"}, {"frequency_cm-1": 598, "symmetry": "Bg", "relative_intensity": null, "raman_active": true, "kinetic_energy": "H 91%", "motion": "turns NH₂ groups"}, {"frequency_cm-1": 602, "symmetry": "Ag", "relative_intensity": null, "raman_active": true, "kinetic_energy": "H 92%", "motion": "turns NH₂ groups"}, {"frequency_cm-1": 607, "symmetry": "Bu", "relative_intensity": null, "raman_active": false, "kinetic_energy": "H 67%, Li 24%", "motion": "turns NH₂ groups"}, {"frequency_cm-1": 1533, "symmetry": "Bu", "relative_intensity": null, "raman_active": false, "kinetic_energy": "H 92%", "motion": "bends NH₂ groups"}, {"frequency_cm-1": 1540, "symmetry": "Ag", "relative_intensity": null, "raman_active": true, "kinetic_energy": "H 92%", "motion": "bends NH₂ groups"}, {"frequency_cm-1": 1541, "symmetry": "Eg", "relative_intensity": null, "raman_active": true, "kinetic_energy": "H 92%", "motion": "bends NH₂ groups"}, {"frequency_cm-1": 1547, "symmetry": "Eu (⊥ c)", "relative_intensity": 19, "raman_active": false, "kinetic_energy": "H 92%", "motion": "bends NH₂ groups"}, {"frequency_cm-1": 1559, "symmetry": "Bg", "relative_intensity": null, "raman_active": true, "kinetic_energy": "H 92%", "motion": "bends NH₂ groups"}, {"frequency_cm-1": 1562, "symmetry": "Au (∥ c)", "relative_intensity": 2, "raman_active": false, "kinetic_energy": "H 92%", "motion": "bends NH₂ groups"}, {"frequency_cm-1": 1565, "symmetry": "Eu (⊥ c)", "relative_intensity": 7, "raman_active": false, "kinetic_energy": "H 92%", "motion": "bends NH₂ groups"}, {"frequency_cm-1": 1569, "symmetry": "Ag", "relative_intensity": null, "raman_active": true, "kinetic_energy": "H 92%", "motion": "bends NH₂ groups"}, {"frequency_cm-1": 1582, "symmetry": "Bg", "relative_intensity": null, "raman_active": true, "kinetic_energy": "H 92%", "motion": "bends NH₂ groups"}, {"frequency_cm-1": 3370, "symmetry": "Eu (⊥ c)", "relative_intensity": 33, "raman_active": false, "kinetic_energy": "H 96%", "motion": "stretches N–H symmetrically"}, {"frequency_cm-1": 3370, "symmetry": "Eg", "relative_intensity": null, "raman_active": true, "kinetic_energy": "H 96%", "motion": "stretches N–H symmetrically"}, {"frequency_cm-1": 3371, "symmetry": "Au (∥ c)", "relative_intensity": 6, "raman_active": false, "kinetic_energy": "H 96%", "motion": "stretches N–H symmetrically"}, {"frequency_cm-1": 3372, "symmetry": "Bg", "relative_intensity": null, "raman_active": true, "kinetic_energy": "H 96%", "motion": "stretches N–H symmetrically"}, {"frequency_cm-1": 3373, "symmetry": "Bu", "relative_intensity": null, "raman_active": false, "kinetic_energy": "H 96%", "motion": "stretches N–H symmetrically"}, {"frequency_cm-1": 3373, "symmetry": "Ag", "relative_intensity": null, "raman_active": true, "kinetic_energy": "H 96%", "motion": "stretches N–H symmetrically"}, {"frequency_cm-1": 3381, "symmetry": "Bg", "relative_intensity": null, "raman_active": true, "kinetic_energy": "H 96%", "motion": "stretches N–H symmetrically"}, {"frequency_cm-1": 3381, "symmetry": "Ag", "relative_intensity": null, "raman_active": true, "kinetic_energy": "H 96%", "motion": "stretches N–H symmetrically"}, {"frequency_cm-1": 3381, "symmetry": "Eu (⊥ c)", "relative_intensity": 4, "raman_active": false, "kinetic_energy": "H 96%", "motion": "stretches N–H symmetrically"}, {"frequency_cm-1": 3451, "symmetry": "Eg", "relative_intensity": null, "raman_active": true, "kinetic_energy": "H 92%", "motion": "stretches N–H antisymmetrically"}, {"frequency_cm-1": 3451, "symmetry": "Au (∥ c)", "relative_intensity": 11, "raman_active": false, "kinetic_energy": "H 92%", "motion": "stretches N–H antisymmetrically"}, {"frequency_cm-1": 3451, "symmetry": "Eu (⊥ c)", "relative_intensity": 9, "raman_active": false, "kinetic_energy": "H 92%", "motion": "stretches N–H antisymmetrically"}, {"frequency_cm-1": 3453, "symmetry": "Bu", "relative_intensity": null, "raman_active": false, "kinetic_energy": "H 92%", "motion": "stretches N–H antisymmetrically"}, {"frequency_cm-1": 3454, "symmetry": "Bg", "relative_intensity": null, "raman_active": true, "kinetic_energy": "H 92%", "motion": "stretches N–H antisymmetrically"}, {"frequency_cm-1": 3455, "symmetry": "Eg", "relative_intensity": null, "raman_active": true, "kinetic_energy": "H 92%", "motion": "stretches N–H antisymmetrically"}, {"frequency_cm-1": 3455, "symmetry": "Ag", "relative_intensity": null, "raman_active": true, "kinetic_energy": "H 92%", "motion": "stretches N–H antisymmetrically"}, {"frequency_cm-1": 3456, "symmetry": "Bu", "relative_intensity": null, "raman_active": false, "kinetic_energy": "H 92%", "motion": "stretches N–H antisymmetrically"}, {"frequency_cm-1": 3456, "symmetry": "Au (∥ c)", "relative_intensity": 0, "raman_active": false, "kinetic_energy": "H 92%", "motion": "stretches N–H antisymmetrically"}]}, "structure": {"cell": {"a": 6.843, "c": 11.667}, "sites": [["K", "2a", 0, 0, 0], ["K", "2f", 0.5, 0.5, 0.25], ["K", "4i", 0, 0.5, 0.1531], ["Li", "4j", 0.3613, 0.3503, 0], ["N", "4j", 0.2979, 0.6457, 0], ["N", "8k", 0.1968, 0.7157, 0.3511], ["H", "8k", 0.0648, 0.6563, 0.3731], ["H", "8k", 0.1585, 0.8181, 0.2913], ["H", "8k", 0.2635, 0.3231, 0.4319]], "relaxed_in": "r²SCAN", "starting_structure": "a measured one from the Crystallography Open Database"}, "ground_state": {"method": "r²SCAN", "program": "dft", "energy_above_hull_meV_per_atom": 2, "magnetic_order": "none"}, "notes_on_the_results": {"notes": ["The Born charges, as means over directions and each element's atoms, are 1.07 for K, 0.94 for Li, −1.16 for N and 0.07 for H. A line's dipole needn't follow from the mean Born charges, since their principal values run from −1.63 to −0.93 for N and from −0.33 to 0.31 for H."]}, "run_times": {"this_property": ["r²SCAN DFPT Γ-point phonons, permittivity and Born charges with their ground state (48 atoms, 36 k-points, further k-points of its own for the field's response): 1.7 min on 16 vCPUs (AMD EPYC)."]}}